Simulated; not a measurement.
{"formula": "Ba2Ag2Sn", "space_group": "C2/c", "property": "electric field gradients and quadrupole couplings", "method": {"name": "r²SCAN", "program": "dft", "known_error": "In our tests on 74 crystals, 83 quadrupole couplings of various elements lay typically 10% from the measured ones, and within 25% four times in five, though small ones can be far off."}, "notes": ["The gradients are for atoms at rest. Vzz is the tensor's principal value of largest size. A coupling is the size of eQVzz/h, for the isotope's tabulated quadrupole moment Q (Stone, IAEA, INDC(NDS)-0833, 2021).", "Spin–orbit coupling is left out, which can move the gradients at and beside Sn. In our tests it moved some heavy elements' by next to nothing, and Bi's in Bi₂Se₃ by over half."], "caution": "Some of these results are doubtful; see the notes after them.", "structure": {"cell": {"a": 10.928, "b": 6.345, "c": 9.234, "beta": 104.91}, "sites": [["Ba", "8f", 0.1491, 0.147, 0.1503], ["Ag", "8f", 0.1369, 0.367, 0.4943], ["Sn", "4e", 0, 0.6594, 0.25]], "relaxed_in": "r²SCAN", "starting_structure": "a calculated one from the Alexandria database"}, "values": {"sites": {"Ba": {"Vzz_1e21_V_per_m2": 5.85, "asymmetry": 0.4, "Vzz_axis": "at 62° to its shortest bond (to Ag)", "isotope": "137Ba", "quadrupole_coupling_size_MHz": 33.4, "highest_NQR_line_MHz": 17.1}, "Ag": {"Vzz_1e21_V_per_m2": 17.6, "asymmetry": 0.23}, "Sn": {"Vzz_1e21_V_per_m2": 7.65, "asymmetry": 0.03}}}, "ground_state": {"method": "r²SCAN", "program": "dft", "energy_above_hull_meV_per_atom": 25, "magnetic_order": "none"}, "notes_on_the_results": {"notes": ["At Ag and Sn, a coarser mesh of k-points may change the gradient by up to a quarter, or by 0.04 × 10²¹ V/m² where it is small.", "The remaining notes are on the crystal's structure and ground state.", "The ground state's bands, in r²SCAN, touch or overlap only slightly, and that functional can close a real gap."]}, "run_times": {"this_property": ["r²SCAN single point with electric field gradients, 2 runs (10 atoms): 21 s (600 k-points) and 40 s (1,352 k-points) on 16 vCPUs (AMD EPYC)."]}}